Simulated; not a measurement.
{"formula": "Sc2Te3", "space_group": "Fddd", "property": "barrier to an ion's migration", "of": {"ion": "Sc", "charge": 3, "mechanism": "interstitial", "path": "the easiest"}, "method": {"name": "r²SCAN+rVV10 in a supercell, on paths from nudged elastic bands in the learned potential PET-MAD", "program": "The DFT code, with UPET 0.3.1 and ASE 3.30 for the paths", "known_error": "For insulators' own interstitials we have compared only four barriers with measurements, and plain r²SCAN was 0.2 to 0.4 eV too low for F in three fluorites, and 0.06 for Ag in AgBr; the highest of those barriers is about 1.0 eV."}, "notes": ["The barrier is the least energy, above the lowest form of one isolated interstitial, at which the hops that were found join into an endless path. The energy to make the interstitial, its binding to other defects, and zero-point motion are left out.", "The potential's own figures, the hops' lengths and the size corrections come from structures that the learned potential PET-MAD relaxed and DFT didn't. The potential was trained on r²SCAN, and has no notion of charge.", "Each energy has its own size correction, for the strain between the defect and its periodic copies, which the potential finds in a cell of 240 atoms. By a sum over point charges, the charge's interaction with its copies makes the barrier too high by about 2.4 eV divided by the static permittivity, which wasn't calculated.", "The limiting hop is that of DFT's path, and needn't be the one that sets the potential's own barrier.", "The search follows a limited number of forms and hops, and can miss a lower path.", "Fixed settings of the search for hops, unless a run says otherwise: BFGS relaxes the defect's forms to 0.015 eV/Å or for 150 steps, whichever comes first. Each hop is first relaxed halfway along, in up to 5 of the roomiest ways past the atoms in between. Only hops that may bear on a barrier, and a few more, get a band, by one of those ways. Another way gets one only if its middle lies below that band's top, so a lower way can be missed. A band starts with 5 to 9 images between its ends, and has springs of 1 eV/Å² and the improved tangent. FIRE moves it to 0.3 eV/Å or for 25 steps, and then, with its top image climbing and looser limits for the others, to 0.04 eV/Å or for 80 steps. A band that passes a resting place is split there. A top image that hasn't settled is then moved on its own, by BFGS. A hop is given up if its ends relax to other places, if over 0.12 eV/Å is left on its top image, or if an atom jumps over 2.2 Å between images. In a larger cell BFGS relaxes each form and saddle to 0.01 eV/Å or for 110 steps, with a saddle kept from moving along its band. Any band still running 120 minutes into the search is stopped, and so is any relaxation at 180 minutes.", "Fixed settings of DFT's correction of a hop: it takes up to 10 quasi-Newton steps, which start from the potential's force constants and move no atom over 0.2 Å. They end once the next is predicted to change the energy by under 0.02 eV, or 0.06 after the last that is allowed, and that change is added. A saddle whose first forces reach 0.15 eV/Å (rms) is also tested by a step off it, if any step is left.", "The values leave out spin–orbit coupling.", "The remaining notes are on the crystal's structure and ground state.", "With spin–orbit coupling a gap in r²SCAN+rVV10 is usually too narrow, so it needn't be nearer the real one than the gap without."], "caution": "The crystal's structure or ground state is in some doubt; see the notes after the results.", "values": {"barrier_eV": 1.93, "path_crosses_the_crystal": "along ⟨110⟩, or along a like direction in a separate row", "hops_calculated_in_DFT": [{"between": "two like interstitial sites", "atoms_move_in_step": false, "atoms_move_by_Å": [4.12, 4.12], "saddle_above_the_lowest_form_eV": 1.93}, {"between": "two like interstitial sites", "length_Å": 4.11, "saddle_above_the_lowest_form_eV": 1.95}, {"between": "two like interstitial sites", "atoms_move_in_step": false, "atoms_move_by_Å": [4.13, 4.13], "saddle_above_the_lowest_form_eV": 2.03}], "neighbours_of_the_ion_that_moves_farthest": {"at_the_limiting_saddle": "3 Te at 2.67 to 2.79 Å, 1 more Te at 3.17 Å and 1 Sc at 3.40 Å", "nearest_other_atom_there": "Te at 3.67 Å", "nearest_Te_there_had_they_not_moved": "2.23 to 2.67 Å", "nearest_Te_when_it_is_on_its_lattice_site": "6 at 2.91 Å"}, "size_correction_in_the_barrier_eV": -0.16, "by_the_learned_potential_alone": {"barrier_eV": 1.91, "energies_along_the_limiting_hop_without_size_correction_eV": [0.0, 1.22, 2.12, 1.69, 1.07, 0.93, 1.06, 1.67, 2.11, 1.24, 0.0], "limiting_hop_bows_by_Å": 0.6}}, "structure": {"origin_choice": 2, "cell": {"a": 8.255, "b": 11.661, "c": 24.681}, "sites": [["Sc", "16g", 0.125, 0.125, 0.0428], ["Sc", "16g", 0.125, 0.125, 0.3746], ["Te", "16e", 0.378, 0.125, 0.125], ["Te", "32h", 0.1247, 0.3749, 0.5419]], "relaxed_in": "r²SCAN+rVV10", "starting_structure": "a measured one from the Crystallography Open Database"}, "ground_state": {"method": "r²SCAN+rVV10", "program": "dft", "energy_above_hull_meV_per_atom": 0, "magnetic_order": "none"}, "notes_on_the_results": {"notes": ["The supercell has 60 atoms and repeats every 11.7 Å, with the crystal's lattice held. The interstitial is made by adding Sc³⁺, against a uniform background charge, so no polaron goes with it. The crystal's gap is too narrow to tell whether the interstitial keeps that charge, or passes some of it to the bands.", "As the potential relaxes it, without DFT, the interstitial is at (0.62, 0.13, 0.04), with 6 Te at 2.91 Å and 9 Sc at 4.17 to 4.22 Å.", "In the potential, and before any correction for the cell's size, the limiting hop has a resting place on the way, 1.19 eV below the saddle.", "On the potential's interstitial and saddle, r²SCAN+rVV10 found forces of 0.08 eV/Å (rms). Relaxing them in r²SCAN+rVV10 moved atoms by up to 0.15 Å. That took 1 step for the interstitial and 1 step for the saddle.", "Of 7 candidate hops, the potential has a finished band for each. With no correction for the cell's size, it has the limiting hop's top at 2.12 eV. The lowest hops that this calculation left to the potential are one of 4.14 Å along c, with its top at 2.00 eV; one in which 2 atoms move, but not in step, by 4.12 and 4.11 Å, at 3.05 eV.", "Joining hops into one network in all three directions takes 1.95 eV, by a calculation that rests partly on structures which only the potential relaxed.", "In the supercell the potential has 1.88 eV for the saddle that limits its own easiest path, and on the same structures, with no atom moved, a second potential, PET-OMat, has 1.84 eV.", "The remaining notes are on the crystal's structure and ground state.", "In r²SCAN+rVV10, a gap as narrow as this crystal's is often half the real one, or less."]}, "run_times": {"this_property": ["The learned potential PET-MAD, relaxations and nudged elastic bands for an interstitial's hops, then single points of the smaller cell in PET-OMat (61 atoms, at least 7 paths, minima and saddles relaxed again with 241 atoms): 19 min on 16 vCPUs (AMD EPYC).", "The learned potential PET-MAD, finite-difference Hessian to precondition DFT's steps, 4 runs (61 atoms): 31 to 43 s each on 4 vCPUs, summing to 2.4 min.", "r²SCAN+rVV10 single point, 8 runs (61 atoms, 3 k-points, charged cell): 15 to 20 s each on 16 vCPUs (AMD EPYC), summing to 2.3 min.", "Together these used 5.9 vCPU-hours."]}}